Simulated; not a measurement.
{"formula": "BiNbF10", "space_group": "P-1", "property": "dielectric response", "method": {"name": "r²SCAN perturbation theory for the field, and r²SCAN+rVV10 finite displacements for the vibrations, at 0 K", "program": "dft", "known_error": "In our tests of r²SCAN on salts of Pb or Bi, without spin–orbit coupling, the static permittivity was typically 17% from the measured one and up to 68% (12 crystals), and no electronic permittivity under 10 was compared with a measurement."}, "notes": ["The indices and the reflectance, at normal incidence, hold well below the gap and above the vibrations, and the polarisability is by Clausius and Mossotti's relation. A single permittivity is a mean over directions, and the single index and the reflectance follow from the mean electronic permittivity. The principal indices are listed lowest first, and the birefringence is their spread.", "Tensors have x along a and y in the plane of a and b, and a Born tensor is that of the atom at its site's listed position, with a row for each direction of the field. An element's sites are numbered in the structure's order.", "The listed frequencies are harmonic, at Γ and transverse, with each degenerate set given once. Stability away from Γ wasn't calculated.", "The remaining notes are on the crystal's structure and ground state.", "The gap of a halide in r²SCAN+rVV10 is typically 25 to 35% too narrow, by our tests."], "caution": "The crystal's structure or ground state is in some doubt; see the notes after the results.", "structure": {"cell": {"a": 5.659, "b": 7.406, "c": 9.037, "alpha": 85.27, "beta": 71.77, "gamma": 79.63}, "sites": [["Bi", "2i", 0.0192, 0.2823, 0.3259], ["Nb", "2i", 0.3309, 0.1264, 0.7839], ["F", "2i", 0.0265, 0.2774, 0.8301], ["F", "2i", 0.0719, 0.8181, 0.4595], ["F", "2i", 0.136, 0.3265, 0.0988], ["F", "2i", 0.1503, 0.9262, 0.7245], ["F", "2i", 0.2998, 0.5485, 0.6529], ["F", "2i", 0.2164, 0.4535, 0.3689], ["F", "2i", 0.3449, 0.0781, 0.2814], ["F", "2i", 0.2742, 0.9777, 0.9635], ["F", "2i", 0.4215, 0.165, 0.5698], ["F", "2i", 0.5242, 0.2721, 0.8283]], "relaxed_in": "r²SCAN+rVV10", "starting_structure": "a guess, made by putting other elements into another crystal's structure, and relaxing or resizing it with learned potentials"}, "values": {"static_permittivity": 6.69, "electronic_permittivity": 2.35, "ionic_permittivity": 4.34, "refractive_index": 1.53, "principal_refractive_indices": [1.521, 1.535, 1.543], "birefringence": 0.022, "reflectance_below_the_gap": 0.044, "electronic_polarisability_Å3_per_formula_unit": 13.1, "static_permittivity_tensor": [[8.91, -0.28, -0.06], [-0.28, 6.35, 1.13], [-0.06, 1.13, 4.8]], "electronic_permittivity_tensor": [[2.36, -0.01, 0.02], [-0.01, 2.32, 0.02], [0.02, 0.02, 2.36]], "born_charges_e": [{"site": "Bi", "mean": 4.15, "tensor": [[4.24, -0.02, 0.14], [-0.07, 4.52, 0.31], [0.07, 0.23, 3.69]]}, {"site": "Nb", "mean": 5.06, "tensor": [[5.21, -0.14, 0.02], [-0.03, 4.77, 0.03], [0.03, 0.18, 5.21]]}, {"site": "F1", "mean": -0.9, "tensor": [[-1.15, 0.57, 0.16], [0.57, -1.0, -0.12], [0.18, -0.16, -0.55]]}, {"site": "F2", "mean": -0.73, "tensor": [[-0.6, -0.03, 0], [0, -0.71, 0.19], [0, 0.15, -0.9]]}, {"site": "F3", "mean": -0.76, "tensor": [[-0.52, 0.03, 0], [0.01, -0.61, -0.08], [0, -0.05, -1.14]]}, {"site": "F4", "mean": -1.24, "tensor": [[-1.59, -1.07, -0.34], [-0.93, -1.49, -0.31], [-0.3, -0.33, -0.64]]}, {"site": "F5", "mean": -0.77, "tensor": [[-0.82, 0.26, -0.01], [0.25, -0.96, -0.01], [0.05, 0, -0.54]]}, {"site": "F6", "mean": -0.76, "tensor": [[-0.82, -0.23, -0.11], [-0.21, -0.87, -0.15], [-0.12, -0.14, -0.6]]}, {"site": "F7", "mean": -1.26, "tensor": [[-1.62, 1.1, 0.36], [0.94, -1.51, -0.33], [0.31, -0.35, -0.66]]}, {"site": "F8", "mean": -0.95, "tensor": [[-0.57, 0.01, -0.01], [0, -0.73, 0.37], [0, 0.57, -1.56]]}, {"site": "F9", "mean": -0.95, "tensor": [[-0.56, 0.03, -0.03], [0.01, -0.55, 0.24], [-0.03, 0.1, -1.74]]}, {"site": "F10", "mean": -0.88, "tensor": [[-1.21, -0.5, -0.18], [-0.54, -0.87, -0.13], [-0.19, -0.19, -0.55]]}], "infrared_active_frequencies_cm-1": [50, 70, 73, 89, 103, 120, 125, 134, 137, 143, 153, 157, 160, 175, 186, 195, 203, 217, 225, 244, 250, 281, 282, 430, 499, 573, 589, 598, 606, 680, 682, 722, 754], "permittivity_that_each_adds": [0.02, 0.22, 0.1, 0.03, 0.03, 0.07, 1.39, 0.07, 0.06, 0.45, 0.14, 0.29, 0.34, 0.12, 0.05, 0.18, 0.0, 0.01, 0.12, 0.01, 0.02, 0.01, 0.0, 0.16, 0.14, 0.03, 0.03, 0.02, 0.05, 0.1, 0.03, 0.05, 0.02], "other_optical_frequencies_cm-1": [37, 50, 56, 61, 73, 76, 88, 116, 124, 126, 147, 149, 151, 173, 177, 179, 191, 196, 197, 218, 220, 237, 249, 250, 281, 285, 431, 492, 575, 590, 599, 609, 674, 721, 723, 755], "highest_polar_longitudinal_frequency_cm-1": 771}, "ground_state": {"method": "r²SCAN+rVV10", "program": "dft", "energy_above_hull_meV_per_atom": 10, "magnetic_order": "none"}, "notes_on_the_results": {"notes": ["Of the 4.34 that the ions add to the mean permittivity, 1.39 comes from the vibration at 125 cm⁻¹ (kinetic energy 80% F and 16% Nb) and 0.45 from that at 143 cm⁻¹ (72% F and 19% Nb). The lowest vibration that adds 0.1 or more is at 70 cm⁻¹ (80% F and 13% Nb), and adds 0.22. The polar vibrations' mean frequency, weighted by what each adds and taken over inverse squares, is 134 cm⁻¹.", "The lowest optical vibration's kinetic energy is 52% F, 36% Bi and 12% Nb, and the highest one's 88% F and 11% Nb.", "The structure's symmetry forbids piezoelectricity.", "The remaining notes are on the crystal's structure and ground state.", "The crystal's relaxation moved far from the starting structure."]}, "run_times": {"this_property": ["r²SCAN+rVV10 finite-difference Γ-point phonons with their ground state (24 atoms, 32 k-points): 8.6 min on 16 vCPUs (Intel Xeon).", "r²SCAN DFPT permittivity and Born charges with their ground state (24 atoms, 32 k-points, further k-points of its own for the field's response): 91 s on 16 vCPUs (Intel Xeon).", "Together these used 2.7 vCPU-hours."]}}